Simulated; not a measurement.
{"series": "Core levels after adsorption of compounds of Ga on α-cristobalite SiO₂(101) with 4.9 single silanols per nm²", "what_changes": "the ligands", "about": "These values are gathered from the members' own records, and the series may have further members that aren't given here. A pair of members is compared in the methods that have both. The methods disagree on it if two put it in opposite orders, each by more than any stated margin, and it's otherwise too close to tell if one is within that margin. Signs are counted likewise. A percentage is null where the mean size is within the margin. Agreement between methods doesn't show that they're right.", "quantities": [{"quantity": "Ga 2p3/2 binding energy from the clean face's vacuum level, in eV", "methods_and_checks": ["Plane-wave PAW DFT in VASP 6.6.1, as the difference of total energies with and without a core hole, corrected on a surface for the hole's periodic images. Each functional takes the same structure, which r²SCAN+rVV10 in our DFT code relaxed, mostly from a learned potential's proposal. Each element's binding energies are tied to one measured line, so the functionals' agreement on their size shows little, and it's their changes between members that test them. The runs have a frozen core, and on our test molecules r²SCAN's 2p shifts of Al, Si, P and S were on average 6 to 7% larger than all-electron PySCF's, by up to 0.6 eV, and some metals' were off by as large a share or more. A small shift whose initial- and final-state parts nearly cancel can be off by a larger one. A member with unlike atoms of an element gives the sort that its note names. Unless the quantity names an element, that atom can be of another element from one member to the next, as the one that binds comes first. Outside metals each face has its own zero, its vacuum level, so a change of binding energy between faces includes that of their potentials, and spectra wouldn't show it as it stands. Members can differ in their site and coverage, and their own records have the known errors."], "members": [{"member": "GaF3", "note": "2p3/2 of Ga in GaF3, bonded to 3 F, and to O of the surface; its sort is unchecked against measurements", "r²SCAN": 1124.87, "HSE06": 1125.04, "PBEsol": 1124.63}, {"member": "GaCl3", "note": "2p3/2 of Ga in GaCl3, bonded to 3 Cl, and to O of the surface; its sort is unchecked against measurements", "r²SCAN": 1124.6, "HSE06": 1124.68, "PBEsol": 1124.34}, {"member": "GaBr3", "note": "2p3/2 of Ga in GaBr3, bonded to 3 Br, and to O of the surface; its sort is unchecked against measurements", "r²SCAN": 1124.4, "HSE06": 1124.48, "PBEsol": 1124.15}, {"member": "GaI3", "note": "2p3/2 of Ga in GaI3, bonded to 3 I, and to O of the surface; its sort is unchecked against measurements", "r²SCAN": 1124.18, "HSE06": 1124.27, "PBEsol": 1123.96}, {"member": "GaMe2Cl", "note": "2p3/2 of Ga in GaMe2Cl, bonded to 2 C and Cl, and to O of the surface; its sort is unchecked against measurements", "r²SCAN": 1123.14, "HSE06": 1123.17, "PBEsol": 1122.98}, {"member": "GaMe3", "note": "2p3/2 of Ga in GaMe3, bonded to 3 C, and to O of the surface; its sort is unchecked against measurements", "r²SCAN": 1121.96, "HSE06": 1121.95, "PBEsol": 1121.83}, {"member": "GaMe2(OiPr)", "note": "2p3/2 of Ga in GaMe2(OiPr), bonded to O and 2 C, and to O of the surface; its sort is unchecked against measurements", "r²SCAN": 1123.05, "HSE06": 1123.09, "PBEsol": 1122.91}, {"member": "GaEt3", "note": "2p3/2 of Ga in GaEt3, bonded to 3 C, and to O of the surface; its sort is unchecked against measurements", "r²SCAN": 1121.63, "HSE06": 1121.63, "PBEsol": 1121.5}, {"member": "Ga(NMe2)3", "note": "2p3/2 of Ga in Ga(NMe2)3, bonded to 3 N, and to O of the surface; its sort is unchecked against measurements", "r²SCAN": 1123.19, "HSE06": 1123.26, "PBEsol": 1123.03}, {"member": "Ga(iPr)3", "note": "2p3/2 of Ga in Ga(iPr)3, bonded to 3 C, and to O of the surface; its sort is unchecked against measurements", "r²SCAN": 1121.39, "HSE06": 1121.39, "PBEsol": 1121.26}, {"member": "Ga(tBu)3", "note": "2p3/2 of Ga in Ga(tBu)3, bonded to 3 C, and to O of the surface; its sort is unchecked against measurements", "r²SCAN": 1121.43, "HSE06": 1121.42, "PBEsol": 1121.29}], "agreement": {"margin": 0.1, "all methods": {"on_each_member's_sign": {"agree": 11, "disagree": 0}, "on_each_pair's_order": {"agree": 52, "disagree": 0, "too_close_to_tell": 3}}, "HSE06 against r²SCAN": {"on_each_member's_sign": {"agree": 11, "disagree": 0}, "on_each_pair's_order": {"agree": 52, "disagree": 0, "too_close_to_tell": 3}, "mean_difference": 0.0491, "mean_absolute_difference_as_percent_of_the_mean_size": 0.0, "mean_absolute_difference_in_changes_between_members_as_percent_of_their_mean_size": 4.0}, "PBEsol against r²SCAN": {"on_each_member's_sign": {"agree": 11, "disagree": 0}, "on_each_pair's_order": {"agree": 52, "disagree": 0, "too_close_to_tell": 3}, "mean_difference": -0.178, "mean_absolute_difference_as_percent_of_the_mean_size": 0.0, "mean_absolute_difference_in_changes_between_members_as_percent_of_their_mean_size": 3.8}}}, {"quantity": "shift of the named atom's line from the free molecule's, in eV", "methods_and_checks": ["Plane-wave PAW DFT in VASP 6.6.1, as the difference of total energies with and without a core hole, corrected on a surface for the hole's periodic images. Each functional takes the same structure, which r²SCAN+rVV10 in our DFT code relaxed, mostly from a learned potential's proposal. Each element's binding energies are tied to one measured line, so the functionals' agreement on their size shows little, and it's their changes between members that test them. The runs have a frozen core, and on our test molecules r²SCAN's 2p shifts of Al, Si, P and S were on average 6 to 7% larger than all-electron PySCF's, by up to 0.6 eV, and some metals' were off by as large a share or more. A small shift whose initial- and final-state parts nearly cancel can be off by a larger one. A member with unlike atoms of an element gives the sort that its note names. Unless the quantity names an element, that atom can be of another element from one member to the next, as the one that binds comes first. Outside metals each face has its own zero, its vacuum level, so a change of binding energy between faces includes that of their potentials, and spectra wouldn't show it as it stands. Members can differ in their site and coverage, and their own records have the known errors."], "members": [{"member": "GaF3", "note": "2p3/2 of Ga in GaF3, bonded to 3 F, and to O of the surface; counted from free GaF3's Ga bonded to 3 F; its sort is unchecked against measurements", "r²SCAN": -2.24, "HSE06": -2.23, "PBEsol": -2.26}, {"member": "GaBr3", "note": "2p3/2 of Ga in GaBr3, bonded to 3 Br, and to O of the surface; counted from free GaBr3's Ga bonded to 3 Br; its sort is unchecked against measurements", "r²SCAN": -1.36, "HSE06": -1.37, "PBEsol": -1.37}, {"member": "GaI3", "note": "2p3/2 of Ga in GaI3, bonded to 3 I, and to O of the surface; counted from free GaI3's Ga bonded to 3 I; its sort is unchecked against measurements", "r²SCAN": -0.98, "HSE06": -1.01, "PBEsol": -1.0}, {"member": "GaMe2Cl", "note": "2p3/2 of Ga in GaMe2Cl, bonded to 2 C and Cl, and to O of the surface; counted from free GaMe2Cl's Ga bonded to 2 C and Cl; its sort is unchecked against measurements", "r²SCAN": -1.07, "HSE06": -1.07, "PBEsol": -1.1}, {"member": "GaMe3", "note": "2p3/2 of Ga in GaMe3, bonded to 3 C, and to O of the surface; counted from free GaMe3's Ga bonded to 3 C; its sort is unchecked against measurements", "r²SCAN": -1.2, "HSE06": -1.21, "PBEsol": -1.24}, {"member": "GaMe2(OiPr)", "note": "2p3/2 of Ga in GaMe2(OiPr), bonded to O and 2 C, and to O of the surface; counted from free GaMe2(OiPr)'s Ga bonded to O and 2 C; its sort is unchecked against measurements", "r²SCAN": -0.25, "HSE06": -0.27, "PBEsol": -0.28}, {"member": "GaEt3", "note": "2p3/2 of Ga in GaEt3, bonded to 3 C, and to O of the surface; counted from free GaEt3's Ga bonded to 3 C; its sort is unchecked against measurements", "r²SCAN": -1.14, "HSE06": -1.14, "PBEsol": -1.16}, {"member": "Ga(NMe2)3", "note": "2p3/2 of Ga in Ga(NMe2)3, bonded to 3 N, and to O of the surface; counted from free Ga(NMe2)3's Ga bonded to 3 N; its sort is unchecked against measurements", "r²SCAN": 0.57, "HSE06": 0.56, "PBEsol": 0.55}, {"member": "Ga(iPr)3", "note": "2p3/2 of Ga in Ga(iPr)3, bonded to 3 C, and to O of the surface; counted from free Ga(iPr)3's Ga bonded to 3 C; its sort is unchecked against measurements", "r²SCAN": -1.15, "HSE06": -1.15, "PBEsol": -1.18}, {"member": "Ga(tBu)3", "note": "2p3/2 of Ga in Ga(tBu)3, bonded to 3 C, and to O of the surface; counted from free Ga(tBu)3's Ga bonded to 3 C; its sort is unchecked against measurements", "r²SCAN": -1.05, "HSE06": -1.06, "PBEsol": -1.08}], "agreement": {"margin": 0.1, "all methods": {"on_each_member's_sign": {"agree": 10, "disagree": 0}, "on_each_pair's_order": {"agree": 35, "disagree": 0, "too_close_to_tell": 10}}, "HSE06 against r²SCAN": {"on_each_member's_sign": {"agree": 10, "disagree": 0}, "on_each_pair's_order": {"agree": 35, "disagree": 0, "too_close_to_tell": 10}, "mean_difference": -0.008, "mean_absolute_difference_as_percent_of_the_mean_size": 0.9, "mean_absolute_difference_in_changes_between_members_as_percent_of_their_mean_size": 1.7}, "PBEsol against r²SCAN": {"on_each_member's_sign": {"agree": 10, "disagree": 0}, "on_each_pair's_order": {"agree": 35, "disagree": 0, "too_close_to_tell": 10}, "mean_difference": -0.025, "mean_absolute_difference_as_percent_of_the_mean_size": 2.3, "mean_absolute_difference_in_changes_between_members_as_percent_of_their_mean_size": 1.2}}}, {"quantity": "shift from the substrate's own line, of a surface atom that the species has changed, in eV", "methods_and_checks": ["Plane-wave PAW DFT in VASP 6.6.1, as the difference of total energies with and without a core hole, corrected on a surface for the hole's periodic images. Each functional takes the same structure, which r²SCAN+rVV10 in our DFT code relaxed, mostly from a learned potential's proposal. Each element's binding energies are tied to one measured line, so the functionals' agreement on their size shows little, and it's their changes between members that test them. The runs have a frozen core, and on our test molecules r²SCAN's 2p shifts of Al, Si, P and S were on average 6 to 7% larger than all-electron PySCF's, by up to 0.6 eV, and some metals' were off by as large a share or more. A small shift whose initial- and final-state parts nearly cancel can be off by a larger one. A member with unlike atoms of an element gives the sort that its note names. Unless the quantity names an element, that atom can be of another element from one member to the next, as the one that binds comes first. Outside metals each face has its own zero, its vacuum level, so a change of binding energy between faces includes that of their potentials, and spectra wouldn't show it as it stands. Members can differ in their site and coverage, and their own records have the known errors."], "members": [{"member": "GaF3", "note": "1s of surface O bonded to H and Si, and to Ga of the species; its sort is unchecked against measurements", "r²SCAN": 2.24, "HSE06": 2.28, "PBEsol": 2.14}, {"member": "GaCl3", "note": "1s of surface O bonded to H and Si, and to Ga of the species; its sort is unchecked against measurements", "r²SCAN": 1.69, "HSE06": 1.71, "PBEsol": 1.6}, {"member": "GaBr3", "note": "1s of surface O bonded to H and Si, and to Ga of the species; its sort is unchecked against measurements", "r²SCAN": 1.52, "HSE06": 1.55, "PBEsol": 1.43}, {"member": "GaI3", "note": "1s of surface O bonded to H and Si, and to Ga of the species; its sort is unchecked against measurements", "r²SCAN": 1.3, "HSE06": 1.33, "PBEsol": 1.23}, {"member": "GaMe2Cl", "note": "1s of surface O bonded to H and Si, and to Ga of the species; its sort is unchecked against measurements", "r²SCAN": 1.16, "HSE06": 1.18, "PBEsol": 1.09}, {"member": "GaMe3", "note": "1s of surface O bonded to H and Si, and to Ga of the species; its sort is unchecked against measurements", "r²SCAN": 0.81, "HSE06": 0.82, "PBEsol": 0.75}, {"member": "GaMe2(OiPr)", "note": "1s of surface O bonded to H and Si, and to Ga of the species; its sort is unchecked against measurements", "r²SCAN": 1.47, "HSE06": 1.48, "PBEsol": 1.41}, {"member": "GaEt3", "note": "1s of surface O bonded to H and Si, and to Ga of the species; its sort is unchecked against measurements", "r²SCAN": 0.76, "HSE06": 0.77, "PBEsol": 0.71}, {"member": "Ga(NMe2)3", "note": "1s of surface O bonded to H and Si, and to Ga of the species; its sort is unchecked against measurements", "r²SCAN": 1.28, "HSE06": 1.3, "PBEsol": 1.2}, {"member": "Ga(iPr)3", "note": "1s of surface O bonded to H and Si, and to Ga of the species; its sort is unchecked against measurements", "r²SCAN": 0.71, "HSE06": 0.73, "PBEsol": 0.66}, {"member": "Ga(tBu)3", "note": "1s of surface O bonded to H and Si, and to Ga of the species; its sort is unchecked against measurements", "r²SCAN": 0.73, "HSE06": 0.74, "PBEsol": 0.67}], "agreement": {"margin": 0.1, "all methods": {"on_each_member's_sign": {"agree": 11, "disagree": 0}, "on_each_pair's_order": {"agree": 47, "disagree": 0, "too_close_to_tell": 8}}, "HSE06 against r²SCAN": {"on_each_member's_sign": {"agree": 11, "disagree": 0}, "on_each_pair's_order": {"agree": 47, "disagree": 0, "too_close_to_tell": 8}, "mean_difference": 0.02, "mean_absolute_difference_as_percent_of_the_mean_size": 1.6, "mean_absolute_difference_in_changes_between_members_as_percent_of_their_mean_size": 2.0}, "PBEsol against r²SCAN": {"on_each_member's_sign": {"agree": 11, "disagree": 0}, "on_each_pair's_order": {"agree": 47, "disagree": 0, "too_close_to_tell": 8}, "mean_difference": -0.0709, "mean_absolute_difference_as_percent_of_the_mean_size": 5.7, "mean_absolute_difference_in_changes_between_members_as_percent_of_their_mean_size": 3.6}}}, {"quantity": "Cl 2p3/2 binding energy from the clean face's vacuum level, in eV", "methods_and_checks": ["Plane-wave PAW DFT in VASP 6.6.1, as the difference of total energies with and without a core hole, corrected on a surface for the hole's periodic images. Each functional takes the same structure, which r²SCAN+rVV10 in our DFT code relaxed, mostly from a learned potential's proposal. Each element's binding energies are tied to one measured line, so the functionals' agreement on their size shows little, and it's their changes between members that test them. The runs have a frozen core, and on our test molecules r²SCAN's 2p shifts of Al, Si, P and S were on average 6 to 7% larger than all-electron PySCF's, by up to 0.6 eV, and some metals' were off by as large a share or more. A small shift whose initial- and final-state parts nearly cancel can be off by a larger one. A member with unlike atoms of an element gives the sort that its note names. Unless the quantity names an element, that atom can be of another element from one member to the next, as the one that binds comes first. Outside metals each face has its own zero, its vacuum level, so a change of binding energy between faces includes that of their potentials, and spectra wouldn't show it as it stands. Members can differ in their site and coverage, and their own records have the known errors."], "members": [{"member": "GaCl3", "note": "2p3/2 of Cl in GaCl3, bonded to Ga; its sort is unchecked against measurements", "r²SCAN": 205.05, "HSE06": 205.05, "PBEsol": 205.06}, {"member": "GaMe2Cl", "note": "2p3/2 of Cl in GaMe2Cl, bonded to Ga; its sort is unchecked against measurements", "r²SCAN": 204.29, "HSE06": 204.27, "PBEsol": 204.32}], "agreement": {"margin": 0.1, "all methods": {"on_each_member's_sign": {"agree": 2, "disagree": 0}, "on_each_pair's_order": {"agree": 1, "disagree": 0}}, "HSE06 against r²SCAN": {"on_each_member's_sign": {"agree": 2, "disagree": 0}, "on_each_pair's_order": {"agree": 1, "disagree": 0}, "mean_difference": -0.01, "mean_absolute_difference_as_percent_of_the_mean_size": 0.0, "mean_absolute_difference_in_changes_between_members_as_percent_of_their_mean_size": 2.6}, "PBEsol against r²SCAN": {"on_each_member's_sign": {"agree": 2, "disagree": 0}, "on_each_pair's_order": {"agree": 1, "disagree": 0}, "mean_difference": 0.02, "mean_absolute_difference_as_percent_of_the_mean_size": 0.0, "mean_absolute_difference_in_changes_between_members_as_percent_of_their_mean_size": 2.6}}}, {"quantity": "C 1s binding energy from the clean face's vacuum level, in eV", "methods_and_checks": ["Plane-wave PAW DFT in VASP 6.6.1, as the difference of total energies with and without a core hole, corrected on a surface for the hole's periodic images. Each functional takes the same structure, which r²SCAN+rVV10 in our DFT code relaxed, mostly from a learned potential's proposal. Each element's binding energies are tied to one measured line, so the functionals' agreement on their size shows little, and it's their changes between members that test them. The runs have a frozen core, and on our test molecules r²SCAN's 2p shifts of Al, Si, P and S were on average 6 to 7% larger than all-electron PySCF's, by up to 0.6 eV, and some metals' were off by as large a share or more. A small shift whose initial- and final-state parts nearly cancel can be off by a larger one. A member with unlike atoms of an element gives the sort that its note names. Unless the quantity names an element, that atom can be of another element from one member to the next, as the one that binds comes first. Outside metals each face has its own zero, its vacuum level, so a change of binding energy between faces includes that of their potentials, and spectra wouldn't show it as it stands. Members can differ in their site and coverage, and their own records have the known errors."], "members": [{"member": "GaMe2Cl", "note": "1s of C in GaMe2Cl, bonded to 3 H and Ga; its sort is unchecked against measurements", "r²SCAN": 289.33, "HSE06": 289.34, "PBEsol": 289.4}, {"member": "GaMe3", "note": "1s of C in GaMe3, bonded to 3 H and Ga; its sort is unchecked against measurements", "r²SCAN": 288.81, "HSE06": 288.82, "PBEsol": 288.88}, {"member": "GaMe2(OiPr)", "note": "1s of C in GaMe2(OiPr), bonded to 3 H and Ga; its sort is unchecked against measurements", "r²SCAN": 289.27, "HSE06": 289.28, "PBEsol": 289.32}, {"member": "GaEt3", "note": "1s of C in GaEt3, bonded to 2 H, C and Ga; its sort is unchecked against measurements", "r²SCAN": 288.83, "HSE06": 288.86, "PBEsol": 288.93}, {"member": "Ga(NMe2)3", "note": "1s of C in Ga(NMe2)3, bonded to 3 H and N; its sort is unchecked against measurements", "r²SCAN": 291.25, "HSE06": 291.28, "PBEsol": 291.24}, {"member": "Ga(iPr)3", "note": "1s of C in Ga(iPr)3, bonded to H, 2 C and Ga; its sort is unchecked against measurements", "r²SCAN": 288.78, "HSE06": 288.82, "PBEsol": 288.92}, {"member": "Ga(tBu)3", "note": "1s of C in Ga(tBu)3, bonded to 3 C and Ga; its sort is unchecked against measurements", "r²SCAN": 288.81, "HSE06": 288.87, "PBEsol": 288.99}], "agreement": {"margin": 0.1, "all methods": {"on_each_member's_sign": {"agree": 7, "disagree": 0}, "on_each_pair's_order": {"agree": 14, "disagree": 0, "too_close_to_tell": 7}}, "HSE06 against r²SCAN": {"on_each_member's_sign": {"agree": 7, "disagree": 0}, "on_each_pair's_order": {"agree": 14, "disagree": 0, "too_close_to_tell": 7}, "mean_difference": 0.0271, "mean_absolute_difference_as_percent_of_the_mean_size": 0.0, "mean_absolute_difference_in_changes_between_members_as_percent_of_their_mean_size": 2.6}, "PBEsol against r²SCAN": {"on_each_member's_sign": {"agree": 7, "disagree": 0}, "on_each_pair's_order": {"agree": 14, "disagree": 0, "too_close_to_tell": 7}, "mean_difference": 0.0857, "mean_absolute_difference_as_percent_of_the_mean_size": 0.0, "mean_absolute_difference_in_changes_between_members_as_percent_of_their_mean_size": 8.8}}}]}